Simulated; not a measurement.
{"formula": "RbOsO4", "space_group": "I4_1/a", "property": "Bader charges", "method": {"name": "r²SCAN, with Bader's analysis of the density", "program": "our DFT code", "known_error": "In our tests on over 100 crystals, our DFT code's and VASP's mean charges of an element differed by 0.01 e in the median, and by about 0.3 e at most, in perchlorates, where our DFT code's match a calculation with all the electrons."}, "notes": ["A Bader charge is not an oxidation state: in a salt it's usually smaller, and in an alloy it also counts how the atoms share the space.", "Our own script averages the atoms' charges, and gives any maximum of the density on a bond between two like atoms of a non-metal or metalloid to those atoms.", "The values leave out spin–orbit coupling.", "The remaining notes are on the crystal's structure and ground state.", "r²SCAN can choose the wrong magnetic order, or give one to a crystal that really has none."], "caution": "The crystal's structure or ground state is in some doubt; see the notes after the results.", "structure": {"origin_choice": 2, "cell": {"a": 5.934, "c": 12.884}, "sites": [["Rb", "4a", 0, 0.25, 0.125], ["Os", "4b", 0, 0.25, 0.625], ["O", "16f", 0.1226, 0.0303, 0.6946]], "relaxed_in": "r²SCAN", "starting_structure": "a calculated one, made by putting other elements into a structure from the Materials Project or the Crystallography Open Database and relaxing it with the learned potential PET-OMat"}, "values": {"mean_charges_e": {"Rb": 0.91, "Os": 2.61, "O": -0.88}, "mean_basin_volumes_Å3": {"Rb": 26.0, "Os": 13.0, "O": 18.4}}, "ground_state": {"method": "r²SCAN", "program": "our DFT code", "energy_above_hull_meV_per_atom": 0, "magnetic_order": "antiferromagnetic"}, "notes_on_the_results": {"notes": ["The remaining notes are on the crystal's structure and ground state.", "Where a spin is spread over several atoms, as here, the gap in r²SCAN was typically about half of HSE06's in our tests."]}, "run_times": {"this_property": ["Our DFT code, r²SCAN single point with Bader charges (12 atoms, 200 k-points, spin-polarised): 31 s on 16 vCPUs (Intel Xeon)."]}}